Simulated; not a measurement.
{"formula": "Li3InBr6", "space_group": "C2/c", "property": "relaxed structure and formation energy", "method": {"name": "r²SCAN+rVV10", "program": "dft"}, "notes": ["A learned potential took the relaxation's first steps, and DFT finished it. No distortion of lower symmetry was looked for, except any that an order of spins or orbitals brings, so the crystal may be unstable against one.", "The hull is built from a list of measured and predicted phases of these elements, in the same method. Most of those were relaxed by a learned potential and then loosely by DFT, which in a few left the potential's cell as it was.", "A label such as Li1 counts that element's sites, in the structure's order.", "The formation energy is relative to bcc Li, fcc In and solid Br₂.", "The gap of a halide in r²SCAN+rVV10 is typically 25 to 35% too narrow, by our tests."], "values": {"formation_energy_eV_per_atom": -1.441, "energy_above_hull_meV_per_atom": 3, "cohesive_energy_eV_per_atom": 3.08, "band_gap_eV": 3.26, "gap_is_direct": false, "least_direct_gap_eV": 3.33, "density_g_per_cm3": 4.16, "volume_Å3_per_atom": 24.56, "magnetic_order": "none", "dimensions_of_bonding": 3, "is_polar": false, "nearest_neighbours_Å": {"In–Br": 2.67, "Li–Br": 2.67}, "neighbours": {"Li1": "6 Br (2 at 2.69, 2 at 2.70 and 2 at 2.83 Å) [LiBr₆ octahedron, angles 88 to 95°]", "Li2": "6 Br at 2.67 to 2.82 Å [LiBr₆ octahedron, angles 85 to 92°]", "In": "6 Br (2 at 2.67, 2 at 2.68 and 2 at 2.71 Å) [InBr₆ octahedron]", "Br1": "1 In at 2.67 Å and 3 Li (1 at 2.69, 1 at 2.70 and 1 at 2.79 Å)", "Br2": "3 Li (2 at 2.67 and 1 at 2.83 Å) and 1 In at 2.71 Å", "Br3": "1 In at 2.68 Å and 3 Li (2 at 2.70 and 1 at 2.82 Å)"}, "shortest_distances_of_other_pairs_Å": {"Li–Li": 3.71, "Li–In": 3.82}, "lowest_mixture_of_other_formulas": [{"formula": "LiBr", "space_group": "Fm-3m", "share_of_atoms": 0.6, "formation_energy_eV_per_atom": -1.736, "structure_is_from": "the Materials Project"}, {"formula": "InBr3", "space_group": "C2/m", "share_of_atoms": 0.4, "formation_energy_eV_per_atom": -1.007, "structure_is_from": "the Materials Project"}], "energy_above_that_mixture_meV_per_atom": 3}, "structure": {"cell": {"a": 6.699, "b": 11.599, "c": 12.857, "beta": 100.45}, "sites": [["Li", "4e", 0, 0.5905, 0.25], ["Li", "8f", 0.2395, 0.4202, 0.4995], ["In", "4c", 0.25, 0.25, 0], ["Br", "8f", 0.1193, 0.2525, 0.6204], ["Br", "8f", 0.1278, 0.4162, 0.1232], ["Br", "8f", 0.1336, 0.0852, 0.1219]], "relaxed_in": "r²SCAN+rVV10", "before_relaxation": {"source": "a calculated one from the Materials Project", "space_group": "C2/c", "cell": {"a": 6.754, "b": 11.676, "c": 13.022, "beta": 100.44}, "sites": [["Li", "4e", 0, 0.5935, 0.25], ["Li", "8f", 0.2391, 0.42, 0.4997], ["In", "4c", 0.25, 0.25, 0], ["Br", "8f", 0.1175, 0.2529, 0.6188], ["Br", "8f", 0.1267, 0.4161, 0.121], ["Br", "8f", 0.1357, 0.0851, 0.1202]]}}, "notes_on_the_results": {"notes": ["Through its 6 Br, Li1 shares edges with 4 Li and 2 In, and corners with 4 Li (Li–Br–Li 175 to 176°) and 2 In. Through its 6 Br, Li2 shares edges with 5 Li and 3 In, and corners with 2 Li (Li–Br–Li 175 to 176°). Through its 6 Br, In shares edges with 8 Li, and corners with 2 Li.", "Another structure of this formula, one from the Materials Project in space group P-31c, lies 12 meV per atom above the crystal.", "No moments survive from a start with parallel spins.", "The band gap is indirect, from the zone-boundary point k = (0, 1, 0) to Γ. The least direct gap lies at Γ. Here k is in the reciprocal axes of the conventional cell."], "on_the_method": {"known_error": "On compounds with a large volume per atom in our tests, it missed measured formation enthalpies by 0.06 eV per atom and volumes by 1.7% on average. Its competing phases and elements may have used any of our builds. Put on one zero, their energies agreed within 0.13 meV per atom in nine of ten, but about one magnetic run in fifty ended in another state."}}, "run_times": {"relaxation_and_ground_state": ["r²SCAN+rVV10 single point, 2 runs (20 atoms): 7 s (24 k-points, spin-polarised) and 8 s (108 k-points) on 16 vCPUs (AMD EPYC).", "r²SCAN+rVV10 relaxation (20 atoms, 24 k-points, 5 steps): 7 s on 16 vCPUs (AMD EPYC).", "r²SCAN+rVV10 single point with band energies, 2 runs (20 atoms, 24 k-points): 7 s (bands at 27 k-points) and 15 s (bands at 55 k-points) on 16 vCPUs (AMD EPYC).", "Together these used 12 vCPU-minutes."]}}